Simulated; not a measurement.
{"material": "AlN with Mg on 12.5% of the cation sites and Zr on 12.5% of the cation sites, with the dopants filling adjacent basal planes in turn, stress-free", "wanted": "its permittivity, stiffness and piezoelectric constants", "series": ["AlN with 6 Mg on cation sites and 6 Zr on cation sites, in a cell of 48 formula units, stress-free: the dopants' arrangement changes", "AlN with n Mg on cation sites and n Zr on cation sites, in a cell of 48 formula units, with the dopants filling adjacent basal planes in turn, stress-free: the number n changes"], "method": "Plane-wave PAW DFT in our DFT code, at 0 K, in a neutral periodic cell of 48 formula units, Al36Mg6Zr6N48, with a smooth cutoff centred at 570 eV (510 in HSE06). Structures were searched with the learned potential PET-MAD, and relaxed on the forces of r²SCAN+rVV10. The cell's a and c are relaxed, and it keeps its hexagonal shape. Values in r²SCAN, PBEsol, LDA and HSE06 are each relaxed again in that functional, on its own lattice. Gaps are between the last filled and the first empty level on four k-points that include Γ, after a search for lower electronic states. Optical permittivities and Born charges are by perturbation theory, on k-points that our DFT code refines. The ions' harmonic response, the stiffness and the Berry phases are by finite differences on the k-point (¼, ¼, ¼), and in HSE06 on those four points.", "definitions": "Permittivities are relative and at fixed strain, stiffnesses are at fixed field, and piezoelectric constants are the proper ones. All are those of one domain, with no part from moving walls, hopping defects or a change of phase. Axis 3 is c, from a cation to the anion that it bonds along c, and the tensors are averaged about it. d33f = e33/C33 and e31f = e31 − e33·C13/C33 are a clamped film's, kt² = e33²/(e33² + ε₀·ε33·C33), and the sound speed is the longitudinal one at open circuit. The effective polar frequency is that at which one vibration with all the Born charges' strength would give the ions' part of the permittivity. The shifts are means along axis 3, for a field or a strain along it, and linearity is tested only there. Coordinations are Hoppe's effective ones.", "known_errors": ["Mean errors of r²SCAN+rVV10 against measurements at room temperature, with marks that were set beforehand: undoped wurtzites' stiffness, 5% on 15 values (mark 10%); undoped wurtzites' piezoelectric constants, 17% on 6 values (mark 20%); undoped wurtzites' static permittivity, 8% on 5 values (mark 15%); AlScN's stiffness, 5% on 14 values (mark 10%) and 8% on 6 changes with doping (mark 50%); AlScN's piezoelectric constants e, 10% on 11 values (mark 20%) and 22% on 2 changes with doping (mark 50%); AlScN's piezoelectric constants d, 13% on 7 values (mark 30%); d33 in wurtzite alloys other than AlScN, 57% on 4 values (mark 30%), which misses; their gain in d33, 37% on 6 changes with doping (mark 50%); AlN alloys' coupling, 36% on 7 values (mark 30%) and 65% on 2 changes with doping (mark 50%), which misses; AlN alloys' sound speed, 6% on 5 values (mark 7%) and 20% on 3 changes with doping (mark 50%); AlN alloys' static permittivity, 19% on 8 values (mark 20%); wurtzites' optical permittivity, 12% on 11 values (mark 10%) and 37% on 5 changes with doping (mark 50%), which misses.", "For AlN and its alloys alone, the sizes were off by these amounts: static permittivity −35 to +15% (9 values); constants e −13 to +24% (14 values); constants d −22 to +28% (9 values); coupling −4 to +94% (7 values); stiffness −16 to +14% (19 values); optical permittivity −6 to −3% (3 values).", "Most alloys' measured values are films' or resonators', and laboratories differ by up to about half, so that error may not all be the method's. Strained films, GaN's piezoelectric constants and hosts other than AlN, GaN and ZnO weren't checked against measurements.", "Against denser k-meshes, in three alloys, the semilocal permittivities, stiffnesses and e33 moved by 0.2% at most, and the shears' e by under 2%.", "In 8 polar cells VASP, along our DFT code's patterns of shifts, differed on average by 12.6% in the ions' part of ε33, 1.2% in e33 and 0.3% in C33.", "In 12 nitride alloys, the standard deviation between two or three quasi-random arrangements was 0 to 8% in e33, 1 to 12% in d33f and 0 to 5% in ε33."], "phases": {"wurtzite": {"static_permittivity_33": {"r²SCAN+rVV10": 10.06, "r²SCAN": 10.08, "PBEsol": 10.82, "LDA": 10.57, "HSE06": 9.98}, "static_permittivity_11": {"r²SCAN+rVV10": 9.19, "r²SCAN": 9.2, "PBEsol": 9.76, "LDA": 9.56, "HSE06": 9.05}, "optical_permittivity_33": {"r²SCAN+rVV10": 4.86, "r²SCAN": 4.83, "PBEsol": 5.33, "LDA": 5.24, "HSE06": 4.68}, "optical_permittivity_11": {"r²SCAN+rVV10": 4.85, "r²SCAN": 4.83, "PBEsol": 5.31, "LDA": 5.24, "HSE06": 4.66}, "e33_C_per_m2": {"r²SCAN+rVV10": 1.32, "r²SCAN": 1.27, "PBEsol": 1.4, "LDA": 1.46, "HSE06": 1.34}, "e31_C_per_m2": {"r²SCAN+rVV10": -0.48, "r²SCAN": -0.46, "PBEsol": -0.5, "LDA": -0.53, "HSE06": -0.49}, "e15_C_per_m2": {"r²SCAN+rVV10": -0.48, "r²SCAN": -0.46, "PBEsol": -0.48, "LDA": -0.5, "HSE06": -0.46}, "d33_pm_per_V": {"r²SCAN+rVV10": 6.0, "r²SCAN": 5.7, "PBEsol": 7.1, "LDA": 7.2, "HSE06": 6.2}, "d31_pm_per_V": {"r²SCAN+rVV10": -2.5, "r²SCAN": -2.4, "PBEsol": -3.0, "LDA": -3.0, "HSE06": -2.6}, "d15_pm_per_V": {"r²SCAN+rVV10": -6.6, "r²SCAN": -6.2, "PBEsol": -7.0, "LDA": -7.2, "HSE06": -6.1}, "d33f_pm_per_V": {"r²SCAN+rVV10": 4.18, "r²SCAN": 4.02, "PBEsol": 4.79, "LDA": 4.8, "HSE06": 4.28}, "e31f_C_per_m2": {"r²SCAN+rVV10": -0.95, "r²SCAN": -0.9, "PBEsol": -1.04, "LDA": -1.09, "HSE06": -0.97}, "thickness_coupling_kt2_percent": {"r²SCAN+rVV10": 5.8, "r²SCAN": 5.4, "PBEsol": 6.5, "LDA": 7.0, "HSE06": 6.1}, "C33_GPa": {"r²SCAN+rVV10": 317, "r²SCAN": 316, "PBEsol": 291, "LDA": 305, "HSE06": 313}, "C11_GPa": {"r²SCAN+rVV10": 333, "r²SCAN": 332, "PBEsol": 311, "LDA": 326, "HSE06": 333}, "C12_GPa": {"r²SCAN+rVV10": 122, "r²SCAN": 119, "PBEsol": 119, "LDA": 126, "HSE06": 122}, "C13_GPa": {"r²SCAN+rVV10": 112, "r²SCAN": 110, "PBEsol": 111, "LDA": 118, "HSE06": 113}, "C44_GPa": {"r²SCAN+rVV10": 73, "r²SCAN": 74, "PBEsol": 68, "LDA": 70, "HSE06": 76}, "sound_speed_along_c_km_per_s": {"r²SCAN+rVV10": 9.67, "r²SCAN": 9.66, "PBEsol": 9.33, "LDA": 9.45, "HSE06": 9.63}, "gap_eV": {"r²SCAN+rVV10": 2.46, "r²SCAN": 2.48, "PBEsol": 2.1, "LDA": 2.09, "HSE06": 3.29}, "lattice_constants_A": {"r²SCAN+rVV10": [3.179, 5.137], "r²SCAN": [3.184, 5.145], "PBEsol": [3.186, 5.141], "LDA": [3.16, 5.101], "HSE06": [3.182, 5.129]}, "what_explains_them_in_r²SCAN+rVV10": {"c_over_a": 1.616, "mean_u": 0.3799, "least_and_most_buckling_of_a_column_A": [0.54, 0.7], "volume_per_cation_site_A3": 22.48, "density_g_per_cm3": 3.595, "by_element": {"Mg": {"coordination": 3.9, "bond_A": 2.015, "bader_charge_e": 1.68, "born_charge_11_33_e": [1.95, 1.65], "shift_against_N_pm_per_MV_per_cm": 0.22, "shift_against_N_pm_per_percent_of_strain": 0.61}, "Al": {"coordination": 4.0, "bond_A": 1.911, "bader_charge_e": 2.49, "born_charge_11_33_e": [2.55, 2.83], "shift_against_N_pm_per_MV_per_cm": 0.22, "shift_against_N_pm_per_percent_of_strain": 0.93}, "Zr": {"coordination": 3.8, "bond_A": 2.023, "bader_charge_e": 2.21, "born_charge_11_33_e": [3.98, 3.36], "shift_against_N_pm_per_MV_per_cm": 0.25, "shift_against_N_pm_per_percent_of_strain": 1.35}, "N": {"coordination": 3.9, "bond_A": 1.934, "bader_charge_e": -2.36, "born_charge_11_33_e": [-2.65, -2.75]}}, "effective_polar_frequency_11_33_per_cm": [612, 581], "ions'_part_of_the_permittivity_33": {"linear": 5.2, "between fields of ±1 MV/cm": 5.2}, "with_the_ions_clamped": {"e33_C_per_m2": -0.55, "C33_GPa": 413}, "ions'_part_of_e33_C_per_m2": {"linear": 1.88, "between strains of ±0.5%": 1.88}}}}, "changes": {"from": "AlN with Mg on 12.5% of the cation sites and Zr on 12.5% of the cation sites, stress-free", "the wurtzite phase's static permittivity along c": {"r²SCAN+rVV10": -2.69, "r²SCAN": -2.66, "PBEsol": -2.97, "LDA": -3.02, "HSE06": -2.83, "methods_agree_on_the_sign": "yes"}, "the wurtzite phase's e33, in C/m²": {"r²SCAN+rVV10": -1.12, "r²SCAN": -1.1, "PBEsol": -1.18, "LDA": -1.24, "HSE06": -1.13, "methods_agree_on_the_sign": "yes"}, "the wurtzite phase's d33 with its plane clamped, in pm/V": {"r²SCAN+rVV10": -5.65, "r²SCAN": -5.47, "PBEsol": -6.79, "LDA": -6.81, "HSE06": -5.87, "methods_agree_on_the_sign": "yes"}, "the wurtzite phase's thickness coupling kt², in %": {"r²SCAN+rVV10": -11.7, "r²SCAN": -11.2, "PBEsol": -13.2, "LDA": -13.7, "HSE06": -12.0, "methods_agree_on_the_sign": "yes"}, "the wurtzite phase's C33, in GPa": {"r²SCAN+rVV10": 69, "r²SCAN": 67, "PBEsol": 68, "LDA": 73, "HSE06": 69, "methods_agree_on_the_sign": "yes"}}, "r²SCAN+rVV10_structure_of_the_wurtzite_phase": {"cell_A": [[9.538, 0.0, 0.0], [0.0, 11.013, 0.0], [0.0, 0.0, 10.275]], "fractional_positions": {"Mg": "0.9940 0.9995 0.9992; 0.1683 0.2512 0.0007; 0.4985 0.2511 0.0007; 0.3333 0.4945 0.0032; 0.6724 0.9997 0.9991; 0.8333 0.7564 0.0023", "Al": "0.0037 0.1649 0.2601; 0.1702 0.4144 0.2616; 0.9980 0.9999 0.4993; 0.1661 0.2496 0.4998; 0.0023 0.1646 0.7413; 0.1682 0.4152 0.7411; 0.9969 0.6678 0.2635; 0.1639 0.9195 0.2629; 0.0016 0.4997 0.5007; 0.1672 0.7505 0.5018; 0.9971 0.6673 0.7357; 0.1646 0.9196 0.7358; 0.3334 0.1708 0.2612; 0.4965 0.4144 0.2616; 0.3333 0.0011 0.5004; 0.5006 0.2496 0.4998; 0.3333 0.1700 0.7396; 0.4984 0.4152 0.7410; 0.3334 0.6639 0.2626; 0.5029 0.9196 0.2629; 0.3334 0.4995 0.5005; 0.4995 0.7505 0.5018; 0.3334 0.6649 0.7392; 0.5019 0.9196 0.7358; 0.6630 0.1649 0.2601; 0.8334 0.4144 0.2652; 0.6687 0.9999 0.4994; 0.8334 0.2472 0.5003; 0.6644 0.1646 0.7413; 0.8333 0.4139 0.7308; 0.6699 0.6678 0.2635; 0.8333 0.9175 0.2560; 0.6652 0.4996 0.5007; 0.8334 0.7523 0.4993; 0.6695 0.6673 0.7356; 0.8333 0.9175 0.7495", "Zr": "0.0033 0.4966 0.9982; 0.1617 0.7533 0.9964; 0.3331 0.0104 0.9975; 0.5051 0.7534 0.9965; 0.8334 0.2382 0.9961; 0.6633 0.4967 0.9981", "N": "0.0013 0.9999 0.2056; 0.1669 0.2506 0.2062; 0.0000 0.1665 0.4453; 0.1668 0.4170 0.4464; 0.9994 0.9996 0.6830; 0.1665 0.2507 0.6837; 0.0036 0.1661 0.9223; 0.1663 0.4185 0.9233; 0.0003 0.4994 0.2072; 0.1666 0.7502 0.2046; 0.0011 0.6666 0.4474; 0.1671 0.9161 0.4471; 0.0001 0.4998 0.6860; 0.1668 0.7500 0.6882; 0.9970 0.6649 0.9209; 0.1671 0.9198 0.9206; 0.3334 0.0008 0.2070; 0.4998 0.2506 0.2062; 0.3333 0.1668 0.4460; 0.4999 0.4170 0.4464; 0.3333 0.0012 0.6856; 0.5002 0.2506 0.6837; 0.3335 0.1709 0.9207; 0.5003 0.4184 0.9232; 0.3334 0.5008 0.2070; 0.5003 0.7501 0.2046; 0.3333 0.6673 0.4471; 0.4995 0.9161 0.4471; 0.3333 0.5003 0.6853; 0.4999 0.7500 0.6881; 0.3335 0.6669 0.9262; 0.4992 0.9199 0.9206; 0.6654 0.9999 0.2056; 0.8334 0.2496 0.2067; 0.6667 0.1665 0.4453; 0.8333 0.4165 0.4484; 0.6672 0.9996 0.6830; 0.8334 0.2479 0.6852; 0.6633 0.1663 0.9223; 0.8332 0.4125 0.9174; 0.6665 0.4994 0.2072; 0.8334 0.7481 0.2069; 0.6656 0.6666 0.4474; 0.8333 0.9165 0.4429; 0.6665 0.4997 0.6860; 0.8333 0.7504 0.6832; 0.6696 0.6648 0.9208; 0.8331 0.9155 0.9261"}}, "run_times": ["one phase's search with PET-MAD, and its r²SCAN+rVV10 relaxations in our DFT code, 2 runs (96 atoms): 204 to 387 s each on 8 vCPUs (Intel Xeon).", "r²SCAN+rVV10 relaxations and responses to fields and strains, for 1 phase, in our DFT code (96 atoms): 823 s on 16 vCPUs (AMD EPYC).", "the phases relaxed again in r²SCAN, in our DFT code, with steps from PET-MAD (96 atoms): 66 s on 8 vCPUs (Intel Xeon).", "r²SCAN relaxations and responses to fields and strains, for 1 phase, in our DFT code (96 atoms): 437 s on 16 vCPUs (AMD EPYC).", "the phases relaxed again in PBEsol, in our DFT code, with steps from PET-MAD (96 atoms): 41 s on 8 vCPUs (Intel Xeon).", "PBEsol relaxations and responses to fields and strains, for 1 phase, in our DFT code (96 atoms): 1,029 s on 16 vCPUs (Intel Xeon).", "the phases relaxed again in LDA, in our DFT code, with steps from PET-MAD (96 atoms): 29 s on 8 vCPUs (AMD EPYC).", "LDA relaxations and responses to fields and strains, for 1 phase, in our DFT code (96 atoms): 262 s on 16 vCPUs (AMD EPYC).", "HSE06 relaxations and responses to fields and strains, for 1 phase, in our DFT code (96 atoms): 3,953 s on 16 vCPUs (AMD EPYC)."]}